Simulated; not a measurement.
{"formula": "C8H10CuN4O6", "space_group": "P-1", "property": "Bader charges", "method": {"name": "r²SCAN+rVV10, with Bader's analysis of the density", "program": "our DFT code", "known_error": "In our tests on over 100 crystals, our DFT code's and VASP's mean charges of an element differed by 0.01 e in the median, and by about 0.3 e at most, in perchlorates, where our DFT code's match a calculation with all the electrons."}, "notes": ["Sites are numbered by element in the order of the structure's list, and are given only where an element's atoms differ by 0.05 e or more.", "A Bader charge is not an oxidation state: in a salt it's usually smaller, and in an alloy it also counts how the atoms share the space.", "Our own script averages the atoms' charges, and gives any maximum of the density on a bond between two like atoms of a non-metal or metalloid to those atoms.", "The remaining notes are on the crystal's structure and ground state.", "r²SCAN binds monovalent Cu in oxides too weakly against divalent Cu and the metal, by about 0.1 eV for each Cu atom in our test against measurement. So it makes Cu₂O unstable against CuO and Cu, though the real one is stable.", "Without a U, the gap in r²SCAN+rVV10 of a compound with moments on an open d shell can be several times too narrow.", "r²SCAN+rVV10 can choose the wrong magnetic order, or give one to a crystal that really has none."], "caution": "The crystal's structure or ground state is in some doubt; see the notes after the results.", "values": {"mean_charges_e": {"Cu": 1.21, "C": 0.92, "O": -1.24, "N": -1.31, "H": 0.41}, "charges_of_unlike_sites_e": {"C1": 0.45, "C2": 0.4, "C3": 1.11, "C4": 1.09, "C5": 1.73, "C6": 0.46, "C7": 0.38, "C8": 1.74, "N1": -1.28, "N2": -1.35, "N3": -1.27, "N4": -1.34, "H1": 0.63, "H2": 0.16, "H3": 0.11, "H4": 0.63, "H5": 0.55, "H6": 0.53, "H7": 0.14, "H8": 0.14, "H9": 0.62, "H10": 0.62}, "mean_basin_volumes_Å3": {"Cu": 10.6, "C": 8.1, "O": 16.7, "N": 13.1, "H": 3.5}}, "structure": {"cell": {"a": 6.793, "b": 9.031, "c": 9.794, "alpha": 103.28, "beta": 107.57, "gamma": 103.25}, "sites": [["Cu", "2i", 0.2246, 0.354, 0.1259], ["C", "2i", 0.1793, 0.0727, 0.2646], ["C", "2i", 0.1715, 0.0686, 0.4021], ["C", "2i", 0.2159, 0.3135, 0.3953], ["C", "2i", 0.241, 0.4797, 0.417], ["C", "2i", 0.2686, 0.397, 0.869], ["C", "2i", 0.2815, 0.6931, 0.3485], ["C", "2i", 0.2893, 0.7375, 0.4942], ["C", "2i", 0.3011, 0.2331, 0.8726], ["O", "2i", 0.1356, 0.7481, 0.9989], ["O", "2i", 0.2538, 0.4781, 0.9892], ["O", "2i", 0.2621, 0.4397, 0.7573], ["O", "2i", 0.2981, 0.1986, 0.9917], ["O", "2i", 0.3274, 0.1484, 0.7658], ["O", "2i", 0.3411, 0.8605, 0.8272], ["N", "2i", 0.2089, 0.2268, 0.2627], ["N", "2i", 0.1943, 0.2211, 0.4826], ["N", "2i", 0.2516, 0.532, 0.3016], ["N", "2i", 0.2626, 0.6012, 0.5353], ["H", "2i", 0.1854, 0.6544, 0.9977], ["H", "2i", 0.1655, 0.9764, 0.1699], ["H", "2i", 0.1501, 0.972, 0.4485], ["H", "2i", 0.1997, 0.7978, 0.9358], ["H", "2i", 0.2179, 0.2643, 0.595], ["H", "2i", 0.2659, 0.5943, 0.6384], ["H", "2i", 0.2997, 0.7654, 0.2767], ["H", "2i", 0.3182, 0.8513, 0.5743], ["H", "2i", 0.3472, 0.9664, 0.8162], ["H", "2i", 0.4868, 0.8695, 0.8918]], "relaxed_in": "r²SCAN+rVV10", "starting_structure": "a measured one from the Crystallography Open Database"}, "ground_state": {"method": "r²SCAN+rVV10", "program": "our DFT code", "energy_above_hull_meV_per_atom": 153, "magnetic_order": "ferromagnetic", "kind_of_order_is_decided_in_this_method": false}, "notes_on_the_results": {"notes": ["The remaining notes are on the crystal's structure and ground state.", "Its volume ends 6% smaller than in the measured structure from which it began. The calculation leaves out thermal and zero-point expansion.", "The magnetic order is undecided, since the lowest states are too close to rank with confidence."]}, "run_times": {"this_property": ["Our DFT code, r²SCAN+rVV10 single point with Bader charges (58 atoms, 80 k-points, spin-polarised): 2.1 min on 16 vCPUs (Intel Xeon)."]}}